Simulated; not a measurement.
{"formula": "Ta5Ru4Rh", "space_group": "P4/mmm", "property": "electric field gradients and quadrupole couplings", "method": {"name": "r²SCAN", "program": "dft", "known_error": "In our tests on 74 crystals, 83 quadrupole couplings of various elements lay typically 10% from the measured ones, and within 25% four times in five, though small ones can be far off."}, "notes": ["The gradients are for atoms at rest. Vzz is the tensor's principal value of largest size. A coupling is the size of eQVzz/h, for the isotope's tabulated quadrupole moment Q (Stone, IAEA, INDC(NDS)-0833, 2021). A site's number counts its element's sites in the structure's order.", "Spin–orbit coupling is left out, which can move the gradients at and beside Ta. In our tests it moved some heavy elements' by next to nothing, and Bi's in Bi₂Se₃ by over half."], "caution": "Some of these results are doubtful; see the notes after them.", "values": {"sites": {"Ta1": {"Vzz_1e21_V_per_m2": null}, "Ta2": {"Vzz_1e21_V_per_m2": 6.38, "asymmetry": 0.0, "isotope": "181Ta", "quadrupole_coupling_size_MHz": 489, "highest_NQR_line_MHz": 105}, "Ta3": {"Vzz_1e21_V_per_m2": 1.83, "asymmetry": 0.0, "isotope": "181Ta", "quadrupole_coupling_size_MHz": 140, "highest_NQR_line_MHz": 30.0}, "Ru1": {"Vzz_1e21_V_per_m2": 1.39, "asymmetry": 0.0, "Vzz_axis": "along c", "isotope": "101Ru", "quadrupole_coupling_size_MHz": 15.5, "highest_NQR_line_MHz": 4.64}, "Ru2": {"Vzz_1e21_V_per_m2": 0.4, "asymmetry": 0.0, "Vzz_axis": "along c", "isotope": "101Ru", "quadrupole_coupling_size_MHz": 4.48, "highest_NQR_line_MHz": 1.34}, "Rh": {"Vzz_1e21_V_per_m2": -1.72, "asymmetry": 0.0}}}, "structure": {"cell": {"a": 3.014, "c": 17.386}, "sites": [["Ta", "1a", 0, 0, 0], ["Ta", "2g", 0, 0, 0.198], ["Ta", "2g", 0, 0, 0.3949], ["Ru", "2h", 0.5, 0.5, 0.1064], ["Ru", "2h", 0.5, 0.5, 0.2911], ["Rh", "1d", 0.5, 0.5, 0.5]], "relaxed_in": "r²SCAN", "starting_structure": "a calculated one from the Alexandria database"}, "ground_state": {"method": "r²SCAN", "program": "dft", "energy_above_hull_meV_per_atom": 75, "magnetic_order": "none"}, "notes_on_the_results": {"notes": ["In 10²¹ V/m², Vzz comes out as −0.3 (asymmetry 0.00) at Ta1. That isn't given as a value, since it changes much with the k-points.", "At Ru2, a coarser mesh of k-points changes the gradient by 11%.", "By Löwdin's projections, Ru1's d orbitals hold 7.33 electrons, and dxy + dx²−y² − (dxz + dyz)/2 − dz² is −0.04, with z along the axis of Vzz; Ru2's d orbitals hold 7.32 electrons, and dxy + dx²−y² − (dxz + dyz)/2 − dz² is −0.04, with z along the axis of Vzz. These counts move charge from anions to cations, so they compare only between sites with like neighbours, and to about 0.03 electron. A positive imbalance makes Vzz more positive, but uneven p orbitals, which aren't counted, often outweigh it.", "At Ta2, Ta3 and Rh, a coarser mesh of k-points may change the gradient by up to a quarter, or by 0.04 × 10²¹ V/m² where it is small."]}, "run_times": {"this_property": ["r²SCAN single point with electric field gradients, 2 runs (10 atoms): 8 s (1,350 k-points) and 22 s (2,646 k-points) on 16 vCPUs (AMD EPYC).", "r²SCAN single point (10 atoms, 512 k-points): 24 s on 4 vCPUs (AMD EPYC).", "Together these used 9.6 vCPU-minutes."]}}